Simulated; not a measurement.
{"material": "amorphous Ge₁₅As₁₁Se₅₅S₁₉", "nominal_atomic_percent": {"As": 11.0, "Ge": 15.0, "S": 19.0, "Se": 55.0}, "how_its_cells_were_made": "A learned potential (a NEP) cooled 6 melts of about 100 atoms (starting temperature 1200 K) at 0.7 K/ps, under 0.3 GPa, and another, PET-MAD, annealed them. VASP, in r²SCAN+rVV10 without spin, then relaxed each glass's atoms and volume at 0 K. The melts were cooled under a load, which was chosen to bring six trial glasses near their measured densities. So fast a quench leaves more disorder than a real glass has, and the composition may really crystallise or unmix.", "cell": "Number 5 of 6. One cell's values scatter about the glass's.", "atoms_in_the_cell": {"As": 10, "Ge": 15, "S": 19, "Se": 54}, "structure": {"method": "A learned potential's quench, last relaxed in r²SCAN+rVV10 by our DFT code.", "cubic_cell_side_angstrom": 14.214, "positions_angstrom": {"As": [[2.59, 2.67, 5.47], [6.18, 8.04, 5.77], [13.36, 12.92, 8.75], [0.3, 3.3, 0.33], [4.5, 1.82, 12.99], [2.86, 8.09, 1.74], [2.81, 9.65, 13.17], [8.88, 8.29, 8.36], [3.04, 0.18, 9.54], [11.25, 3.9, 6.62]], "Ge": [[0.41, 9.35, 4.01], [11.81, 13.67, 0.56], [5.93, 6.56, 9.44], [5.58, 11.29, 6.23], [7.16, 2.93, 3.36], [5.98, 0.35, 1.51], [14.0, 0.5, 12.41], [14.15, 4.91, 6.28], [3.3, 13.84, 6.16], [9.04, 5.61, 2.68], [3.59, 3.06, 1.78], [10.28, 0.63, 8.28], [8.32, 11.87, 7.39], [13.22, 10.47, 6.85], [8.87, 5.36, 10.4]], "S": [[1.42, 6.19, 5.2], [13.45, 10.66, 9.07], [4.52, 12.61, 4.76], [7.67, 10.89, 5.47], [11.82, 0.56, 12.85], [13.44, 3.66, 11.19], [12.71, 3.94, 4.87], [12.54, 6.47, 13.93], [0.93, 1.12, 0.01], [9.66, 13.71, 1.15], [5.7, 8.68, 3.62], [7.93, 9.19, 12.76], [11.32, 0.43, 3.83], [7.52, 5.2, 8.64], [0.98, 9.69, 6.13], [9.14, 13.82, 6.64], [7.08, 0.73, 3.41], [8.81, 3.51, 1.96], [6.23, 12.18, 8.18]], "Se": [[12.89, 12.74, 6.37], [7.68, 6.87, 1.24], [1.54, 6.02, 9.92], [6.89, 12.59, 13.09], [11.59, 9.19, 5.66], [12.15, 1.79, 7.43], [0.14, 1.77, 10.45], [4.29, 9.34, 6.5], [4.99, 2.64, 10.79], [7.53, 5.0, 12.33], [1.34, 8.32, 10.18], [9.73, 10.56, 8.81], [11.34, 4.65, 13.81], [10.25, 3.42, 10.4], [12.3, 3.24, 1.26], [5.11, 4.17, 3.24], [1.37, 3.59, 2.49], [0.27, 7.0, 3.5], [1.5, 7.77, 13.96], [8.45, 5.68, 5.02], [6.69, 8.8, 9.17], [9.18, 10.32, 13.99], [5.12, 5.87, 6.07], [6.76, 1.72, 13.97], [11.19, 6.58, 3.01], [8.66, 1.96, 9.39], [5.41, 0.48, 9.97], [8.0, 3.41, 5.51], [0.85, 4.94, 11.93], [10.05, 12.98, 3.21], [11.48, 7.86, 1.1], [1.45, 0.56, 5.05], [2.82, 12.49, 8.05], [3.48, 8.97, 10.91], [3.68, 0.7, 1.87], [4.64, 8.99, 0.36], [1.4, 3.45, 7.43], [13.09, 0.18, 2.49], [12.43, 10.29, 3.75], [4.01, 6.07, 8.14], [11.22, 10.82, 12.69], [6.12, 12.24, 1.15], [2.04, 10.26, 2.57], [3.83, 3.97, 13.82], [6.3, 10.8, 11.88], [4.38, 1.66, 6.74], [7.66, 8.76, 2.63], [10.09, 7.39, 10.3], [11.15, 13.27, 9.79], [0.62, 12.53, 11.89], [2.89, 13.14, 11.61], [5.65, 6.36, 11.8], [12.52, 5.6, 7.84], [12.55, 11.41, 0.27]]}}, "density": {"method": "The volume that VASP's r²SCAN+rVV10 gave after the learned potential's quench.", "known_error": "It was about 4% under the measured density in 32 chalcogenide glasses and films.", "g_per_cm3": 3.88}, "thermal_conductivity": {"method": "Calculated by the harmonic theory of Allen and Feldman, in r²SCAN+rVV10 without spin, by our plane-wave PAW DFT code. That relaxed the cell's atoms again at its volume, to 0.003 eV/Å, and found its force constants by perturbation theory, at 300 eV and Γ. They were interpolated to 4×4×4 wavevectors, with the long-ranged forces of the Born charges. A mode's diffusivity sums its couplings to the others by the heat flux, and we gave that sum's delta function a Gaussian's standard deviation of 0.44 meV, which is four spacings of the lower half of the modes. The modes have Bose–Einstein statistics, and the structure is frozen at every temperature. Anharmonicity, the long free paths of sound waves, any electrons' heat and a film's interfaces are left out.", "known_error": "It usually reads low, and it failed its check on changes. For about 35 chalcogenide glasses and films at room temperature, it gave a median of about 0.75 of the measured value, and 0.6 to 1.15 for eight in ten. Most bulk selenides read about 0.7, as did Ge₂Sb₂Te₅, the best-measured film, while one laboratory's films and two Te-rich glasses mostly read high. It followed the changes among bulk Ge–Ga–Se glasses, but among like tellurides it did worse than assuming none. Other temperatures are unchecked, and many such glasses soften or crystallise below 600 K.", "cautions": ["Some of these results are doubtful; see the notes after them."], "at_300_k_w_per_m_k": 0.125, "along_x_y_and_z_at_300_k_w_per_m_k": [0.112, 0.148, 0.113], "by_temperature_w_per_m_k": {"100 K": 0.114, "150 K": 0.12, "200 K": 0.123, "250 K": 0.124, "300 K": 0.125, "400 K": 0.126, "500 K": 0.126, "600 K": 0.126}, "notes_on_the_results": {"cautions": ["In this cell, some interpolated modes away from Γ are imaginary, and are left out."]}}, "dielectric_response": {"method": "Perturbation theory in r²SCAN+rVV10 by our DFT code, on one shifted k-point, with the ions' part from the harmonic modes at Γ. One soft mode can dominate that part in a cell.", "known_error": "These weren't checked against measurements, and defect levels in a quenched cell's gap can inflate them. In 99 chalcogenide cells the electronic constant was a median 6% above that of a method in VASP, and the static one 9%.", "electronic_dielectric_constant": 6.11, "static_dielectric_constant": 7.78, "mean_born_charges_e": {"As": 1.74, "Ge": 2.45, "S": -1.08, "Se": -0.62}}, "run_times": ["r²SCAN+rVV10 relaxation, perturbation theory with a field and Allen–Feldman sums in our DFT code (98 atoms): 1,049 s on 16 vCPUs (AMD EPYC)."]}